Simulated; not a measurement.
{"formula": "Tl3Bi(AsO4)2", "space_group": "P-3m1", "property": "effective masses", "method": {"name": "r²SCAN without spin–orbit coupling or phonons, as the bare bands' conductivity masses, averaged over each edge's carriers at 300 K", "program": "The DFT code and BoltzTraP2 26.3.1", "known_error": "Without spin–orbit coupling, masses in compounds of Tl, Pb, Bi, Po or At can be far off, and in our tests on two lead chalcogenides were about four times the measured ones or more."}, "notes": ["A carrier's mass is the harmonic mean over directions.", "The distance to the next band is the least at one k-point, among the states within 0.1 eV of the edge.", "Spin–orbit coupling on its heavy atoms can change the masses markedly.", "The remaining notes are on the crystal's structure and ground state.", "With spin–orbit coupling a gap in r²SCAN is usually too narrow, so it needn't be nearer the real one than the gap without."], "structure": {"cell": {"a": 5.971, "c": 7.891}, "sites": [["Tl", "1a", 0, 0, 0], ["Tl", "2d", "1/3", "2/3", 0.2774], ["Bi", "1b", 0, 0, 0.5], ["As", "2d", "1/3", "2/3", 0.7561], ["O", "2d", "1/3", "2/3", 0.9664], ["O", "6i", 0.1781, 0.8219, 0.6823]], "relaxed_in": "r²SCAN", "starting_structure": "a calculated one from the Alexandria database"}, "values": {"electron_mass_mₑ": 0.54, "electron_masses_by_direction_mₑ": {"in the ab plane": 0.42, "along c": 1.3}, "electron_density_of_states_mass_mₑ": 0.61, "effective_density_of_conduction_states_at_300_K_per_cm3": 1.2e+19, "conduction_bottom_at": "Γ", "distance_to_the_next_conduction_band_eV": 1.56, "hole_mass_mₑ": 1.2, "hole_masses_by_direction_mₑ": {"in the ab plane": 1.2, "along c": 1.3}, "hole_density_of_states_mass_mₑ": 3.4, "effective_density_of_valence_states_at_300_K_per_cm3": 1.5e+20, "valence_top_at": "L", "distance_to_the_next_valence_band_eV": 0.04}, "ground_state": {"method": "r²SCAN", "program": "dft", "energy_above_hull_meV_per_atom": 58, "magnetic_order": "none"}, "notes_on_the_results": {"notes": ["The remaining notes are on the crystal's structure and ground state.", "Without spin–orbit coupling, a wide gap in r²SCAN of an oxide of Bi is typically within about 10% of the measured edge of absorption."]}, "run_times": {"this_property": ["r²SCAN single point with band energies, 2 runs (14 atoms, 36 k-points): 13 s (bands at 3 k-points) and 16 s (bands at 38 k-points) on 4 vCPUs (Intel Xeon).", "r²SCAN single point with band energies, 4 runs (14 atoms, 36 k-points): from 7 s (bands at 320 k-points) to 32 s (bands at 211 k-points) on 16 vCPUs, summing to 81 s.", "BoltzTraP2, band interpolation and Boltzmann transport (14 atoms, 4 bands, 465 irreducible k-points): 19 s on 4 vCPUs (Intel Xeon).", "Together these used 25 vCPU-minutes."]}}